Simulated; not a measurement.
{"formula": "La2MgNi2", "space_group": "Immm", "property": "relaxed structure and formation energy", "method": {"name": "r²SCAN", "program": "dft", "known_error": "On alloys and other crystals with few anions or none in our tests, it missed measured formation enthalpies by 0.05 eV per atom and volumes by 1.5% on average. Its competing phases and elements may have used any of our builds. Put on one zero, their energies agreed within 0.13 meV per atom in nine of ten, but about one magnetic run in fifty ended in another state."}, "notes": ["A learned potential took the relaxation's first steps, and DFT finished it. No distortion of lower symmetry was looked for, except any that an order of spins or orbitals brings, so the crystal may be unstable against one.", "The hull is built from a list of measured and predicted phases of these elements, in the same method. Most of those were relaxed by a learned potential and then loosely by DFT, which in a few left the potential's cell as it was.", "In our tests the cohesive energies of 22 transition metals missed by 0.4 eV per atom on average, and a compound carries its elements' errors in proportion.", "The states at the Fermi level are averaged over about 0.1 eV.", "The formation energy is relative to double hcp La, hcp Mg and ferromagnetic fcc Ni."], "caution": "Some of these results are doubtful; see the notes after them.", "structure": {"cell": {"a": 4.466, "b": 5.906, "c": 8.468}, "sites": [["La", "4i", 0, 0, 0.2936], ["Mg", "2b", 0, 0.5, 0.5], ["Ni", "4g", 0, 0.2908, 0]], "relaxed_in": "r²SCAN", "before_relaxation": {"source": "a calculated one from the Alexandria database", "space_group": "Immm", "cell": {"a": 4.441, "b": 5.936, "c": 8.51}, "sites": [["La", "4i", 0, 0, 0.2944], ["Mg", "2b", 0, 0.5, 0.5], ["Ni", "4g", 0, 0.2879, 0]]}}, "values": {"formation_energy_eV_per_atom": -0.196, "energy_above_hull_meV_per_atom": 52, "cohesive_energy_eV_per_atom": 3.97, "band_gap_eV": 0.0, "states_at_fermi_level_per_eV_per_atom": 0.85, "unenhanced_sommerfeld_coefficient_mJ_per_K2_per_mol_of_atoms": 2.0, "density_g_per_cm3": 6.24, "volume_Å3_per_atom": 22.33, "magnetic_order": "ferromagnetic", "kind_of_order_is_decided_in_this_method": false, "net_moment_μB_per_formula_unit": 0.3, "dimensions_of_bonding": 3, "is_polar": false, "nearest_neighbours_Å": {"Ni–Ni": 2.47, "Mg–Ni": 2.82, "La–Ni": 3.02}, "neighbours": {"La": "6 Ni (2 at 3.02 and 4 at 3.09 Å), 4 Mg (2 at 3.34 and 2 at 3.43 Å) and 5 La (1 at 3.50 and 4 at 3.78 Å)", "Mg": "4 Ni at 2.82 Å and 8 La (4 at 3.34 and 4 at 3.43 Å)", "Ni": "1 Ni at 2.47 Å, 2 Mg at 2.82 Å and 6 La (2 at 3.02 and 4 at 3.09 Å)"}, "lowest_mixture_of_other_formulas": [{"formula": "LaNi", "space_group": "Cmcm", "share_of_atoms": 0.6, "formation_energy_eV_per_atom": -0.264, "structure_is_from": "the Materials Project"}, {"formula": "LaMg2Ni", "space_group": "Cmcm", "share_of_atoms": 0.4, "formation_energy_eV_per_atom": -0.208, "structure_is_from": "the Materials Project"}], "energy_above_that_mixture_meV_per_atom": 45}, "notes_on_the_results": {"notes": ["The crystal lies 52 meV per atom above another structure of this formula, one from the Materials Project in space group P4/mbm. That structure has a formation energy of −0.248 eV per atom and 22.6 Å³ per atom, and is listed with 10 atoms in its primitive cell. On its own mesh of k-points, that structure's gap is zero in r²SCAN. The Materials Project or the COD lists a sample in that space group.", "The relaxed crystal is itself among the listed phases, one built by analogy.", "The magnetic order is undecided, since the lowest states are too close to rank with confidence. DFT often gives a metal weak moments that the real one lacks, so this one's may not be real."]}, "run_times": {"relaxation_and_ground_state": ["The learned potential PET-OMat, first guess at the structure, which DFT may not use (5 atoms): 8 s on 4 vCPUs (AMD EPYC).", "r²SCAN single point, 9 runs: from 9 s (5 atoms, 288 k-points, light settings) to 49 s (5 atoms, 864 k-points, spin-polarised) on 4 vCPUs (Intel Xeon), summing to 3.5 min.", "r²SCAN single point (10 atoms, 144 k-points, spin-polarised, light settings): 9 s on 16 vCPUs (Intel Xeon).", "r²SCAN relaxation (5 atoms, 432 k-points, spin-polarised, 6 steps): 17 s on 16 vCPUs (Intel Xeon).", "r²SCAN single point with band energies (5 atoms, 864 k-points, bands at 322 k-points, spin-polarised): 25 s on 16 vCPUs (Intel Xeon).", "Together these used 28 vCPU-minutes."]}}